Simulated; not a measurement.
{"formula": "Eu2Br5", "space_group": "P2_1/m", "property": "relaxed structure and formation energy", "method": {"name": "r²SCAN+rVV10", "program": "dft", "known_error": "On compounds with a large volume per atom in our tests, it missed measured formation enthalpies by 0.06 eV per atom and volumes by 1.7% on average. Its competing phases and elements may have used any of our builds. Put on one zero, their energies agreed within 0.13 meV per atom in nine of ten, but about one magnetic run in fifty ended in another state."}, "notes": ["A learned potential took the relaxation's first steps, and DFT finished it. No distortion of lower symmetry was looked for, except any that an order of spins or orbitals brings, so the crystal may be unstable against one.", "The hull is built from a list of measured and predicted phases of these elements, in the same method. Most of those were relaxed by a learned potential and then loosely by DFT, which in a few left the potential's cell as it was.", "A label such as Eu1 counts that element's sites, in the structure's order.", "Our list of phases has no other structure of this formula, so none was compared.", "r²SCAN can make the volume of a compound of divalent Eu 5% too small."], "caution": "Some of these results are doubtful; see the notes after them.", "values": {"formation_energy_eV_per_atom": -2.128, "energy_above_hull_meV_per_atom": 0, "cohesive_energy_eV_per_atom": 3.87, "band_gap_eV": 0.0, "states_at_fermi_level_per_eV_per_atom": 1.41, "unenhanced_sommerfeld_coefficient_mJ_per_K2_per_mol_of_atoms": 3.33, "density_g_per_cm3": 5.32, "volume_Å3_per_atom": 31.36, "magnetic_order": "ferromagnetic", "kind_of_order_is_decided_in_this_method": false, "net_moment_μB_per_formula_unit": 13.0, "dimensions_of_bonding": 3, "is_polar": false, "nearest_neighbours_Å": {"Eu–Br": 2.91}, "neighbours": {"Eu1": "7 Br at 2.91 to 3.06 Å", "Eu2": "8 Br at 2.97 to 3.41 Å", "Br1": "3 Eu (2 at 2.91 and 1 at 3.41 Å, the nearest two 94° apart)", "Br2 and Br3": "3 Eu at 3.02 to 3.09 Å", "Br4 and Br5": "3 Eu at 2.95 to 3.06 Å"}, "lowest_mixture_of_other_formulas": [{"formula": "EuBr3", "space_group": "Cmcm", "share_of_atoms": 0.571, "formation_energy_eV_per_atom": -1.846, "structure_is_from": "the Materials Project"}, {"formula": "EuBr2", "space_group": "P4/n", "share_of_atoms": 0.429, "formation_energy_eV_per_atom": -2.329, "structure_is_from": "the Materials Project"}], "energy_above_that_mixture_meV_per_atom": -75}, "structure": {"cell": {"a": 7.72, "b": 4.238, "c": 13.426, "beta": 88.21}, "sites": [["Eu", "2e", 0.0645, 0.25, 0.1514], ["Eu", "2e", 0.5578, 0.25, 0.6538], ["Br", "2e", 0.1641, 0.25, 0.7756], ["Br", "2e", 0.1524, 0.25, 0.3705], ["Br", "2e", 0.4511, 0.25, 0.1799], ["Br", "2e", 0.6615, 0.25, 0.433], ["Br", "2e", 0.8033, 0.25, 0.9841]], "relaxed_in": "r²SCAN+rVV10", "before_relaxation": {"source": "a calculated one, made by putting other elements into a structure from the Materials Project or the Crystallography Open Database and relaxing it with the learned potential PET-OMat", "space_group": "P2_1/m", "cell": {"a": 8.203, "b": 4.291, "c": 13.894, "beta": 90.28}, "sites": [["Eu", "2e", 0.0676, 0.25, 0.148], ["Eu", "2e", 0.5791, 0.25, 0.6478], ["Br", "2e", 0.138, 0.25, 0.7801], ["Br", "2e", 0.1552, 0.25, 0.3702], ["Br", "2e", 0.4391, 0.25, 0.1899], ["Br", "2e", 0.6453, 0.25, 0.43], ["Br", "2e", 0.8105, 0.25, 0.9831]]}}, "notes_on_the_results": {"notes": ["The states at the Fermi level are averaged over about 0.1 eV. Its bands overlap so little that this average may be what gives it most of them, so they and the Sommerfeld coefficient are only rough.", "Through its 7 Br, Eu1 shares edges with 6 Eu, and corners with 2 Eu. Through its 8 Br, Eu2 shares faces with 2 Eu, edges with 4 Eu, and corners with 2 Eu.", "The crystal's strongest bonds, judged by their lengths, formed layers before its relaxation, and now form a three-dimensional network. A bond that joins them, Eu–Br, has shortened from 4.07 to 3.41 Å.", "The formation energy is relative to distorted bcc Eu (antiferromagnetic in r²SCAN+rVV10) and solid Br₂.", "The magnetic order is undecided, since the lowest states are too close to rank with confidence.", "It has no gap, as the valence and conduction bands overlap, by at least 0.06 eV. r²SCAN puts europium's filled 4f states too high, which often closes a gap, and then makes its magnetic order unreliable. In that functional the crystal's electrons nearly fill whole bands, so the real one may well be a semiconductor.", "r²SCAN+rVV10 can choose the wrong magnetic order in a metal."]}, "run_times": {"relaxation_and_ground_state": ["r²SCAN+rVV10 single point, 22 runs (spin-polarised): from 18 s (14 atoms, 48 k-points, light settings) to 5.7 min (14 atoms, 224 k-points) on 4 vCPUs, summing to 24 min.", "r²SCAN+rVV10 single point, 8 runs (spin-polarised): from 11 s (14 atoms, 48 k-points, light settings) to 2.1 min (28 atoms, 112 k-points) on 16 vCPUs, summing to 4.0 min.", "r²SCAN+rVV10 single point, 3 runs (28 atoms, spin-polarised): from 3 s (24 k-points, light settings) to 5 s (112 k-points) on one H100 GPU, summing to 11 s.", "r²SCAN+rVV10 relaxation (14 atoms, 84 k-points, spin-polarised, 8 steps): 7 s on one H100 GPU.", "r²SCAN+rVV10 relaxation (14 atoms, 100 k-points, spin-polarised, 2 steps): 17 s on 16 vCPUs (AMD EPYC).", "r²SCAN+rVV10 single point with band energies (14 atoms, 224 k-points, bands at 179 k-points, spin-polarised): 55 s on 16 vCPUs (AMD EPYC).", "r²SCAN+rVV10 single point with band energies, 2 runs (14 atoms, 224 k-points, spin-polarised): 86 s (bands at 15 k-points) and 2.2 min (bands at 20 k-points) on 4 vCPUs (Intel Xeon).", "Together these used 3.2 vCPU-hours and 18 s of an H100."]}}